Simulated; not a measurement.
{"property": "capture of carriers at a defect's level", "host": "β-Ga₂O₃", "formula": "Ga2O3", "space_group": "C2/m", "defect": "Be on a site of Ga next to Ti on a site of Ga", "symbol": "Be_Ga–Ti_Ga", "level": "(+1/0)", "lies_on": "site 1 of Ga's 2 kinds (4 O at a mean 1.84 Å in the crystal) and site 2 of Ga's 2 kinds (6 O at a mean 2.00 Å in the crystal)", "method": "Every value is calculated by DFT, and not measured, in our plane-wave PAW DFT code. Each is under its method's name: the screened hybrid HSE06; DD-r²SCAN, which is r²SCAN with a share of 1/ε∞ = 0.265 of unscreened exact exchange; the middle-range hybrid HISS; or plain r²SCAN, whose gap is too narrow. The cell has 170 sites, on r²SCAN's lattice, with one mean-value k-point and smooth cutoffs centred on 510 eV (HSE06 and HISS) and 540 eV (DD-r²SCAN and r²SCAN). Each charge's start came from a search of many sites, shapes and spins in r²SCAN and HSE06, on an earlier build. HSE06 relaxed those starts. To find two states that a downhill path joins, one charge's structure is then given the other charge and relaxed. Each method relaxed both states at those spins, and followed each along the line through the minima, with closed shells kept unpolarised. Lower electronic states were searched for at both minima's structures, and not at the other points. The points take a looser SCF tolerance than the default, which moved a test's energy by under 0.2 meV. Where the carrier leaves its orbital on the defect, the difference of the two curves is extended as a straight line. Levels have Kumagai and Oba's correction (Phys. Rev. B 89, 195205), and count from that method's own band edges. The ions beyond the cell are added, as a second vibration that a point charge displaces, to the relaxation energies, Huang–Rhys factors, light, barriers and cross-sections. Cross-sections follow Alkauskas, Yan and Van de Walle (Phys. Rev. B 90, 075202), on each method's anharmonic curves. All take HSE06's electron–phonon coupling with the bands within 26 meV of the edge, uncorrected for the cell's charge, and a point charge's Sommerfeld factor at HSE06's harmonic mean mass. That analysis is by our own code. There is no spin–orbit coupling, dispersion term, vibrational entropy or narrowing of the gap by vibrations.", "lab_check": {"result": "This kind missed most of the marks that were set before it was compared with measurements. Only its levels passed. The figures are HSE06's, mostly for Si, Ge and GaN, and no gate oxide or silicon nitride was checked.", "levels": "Passed in HSE06 and DD-r²SCAN, and missed in the other two. 55 of 57 were found, and missed by 0.13 eV on average (10% of the gap), and by up to 0.67. DD-r²SCAN's missed by 0.13, HISS's by 0.18 and r²SCAN's by 0.28. Differences within a host missed by 0.14 eV, which is 90% of their mean size, though those over 0.2 eV had the right sign in 93% of pairs. The only three in oxides (Ga₂O₃ and ZnO) were all about 0.4 eV too shallow (34 to 71% of their depth). HSE06's gaps of GaN and AlN are 8% too narrow, and the other hybrids' 5 to 16% too wide. Oxides' gaps may be further off.", "relaxation_energies": "Missed. 20 were too large by 0.17 eV on average (53% of the measured mean), as an offset and not a factor, and the other hybrids' were larger still. In GaN about 0.07 eV of that comes from how the measured ones are defined. Changes within a host were good to 28%, and those over 0.1 eV had the right sign in 96% of pairs. Ten phonon energies were 37% too low, largely as they leave out the ions beyond the cell.", "light": "Missed. All 16 energies were too low, by 0.45 eV on average (17%; DD-r²SCAN's missed by 12% and HISS's by 11%) and by up to 1.3 in ZnO, though changes over 0.2 eV within a host all had the right sign. Ten widths in GaN were within 11% on average, but their order was unreliable.", "cross_sections": "Missed badly. 30 of 44 got a value. The 16 that release under three times their relaxation energy were off by a median factor of 10, and by up to 10⁵. The other 14 were off by a median factor of about 6,000, and by up to 10¹⁰ or more, nearly all too low, as were all 7 at attractive centres.", "barriers": "Missed. The cross-sections' own had a value for only 11, which missed by 0.02 eV on average, or as much as their size. Of the 16 classical barriers on the curves, 8 were under 0.1 eV, and the rest were 0.12 to 2.3 eV. So a high barrier or a small cross-section here doesn't show that the real capture is slow."}, "known_error": "A random sample, of 69 levels of 25 defects, was repeated in HSE06 in a cell about twice as large, at one k-point. In gaps over 2 eV the levels moved by 0.3% of the gap on average, the relaxation energies by 1.5% of their mean and the barriers by 5% of theirs. In narrower gaps those were 1.3%, 7% and 27%, the last mostly in a few cases. Cross-sections typically moved under twofold, but at worst by over 10⁵ (in Ge). By the later, fuller set of those repeats, about one in nine distances between the minima, and one in seven Huang–Rhys factors, moved by 10% or more. Searching 26 crossings in all coordinates changed their barriers by about 20% of their mean, and lowered 5 by over 0.1 eV. In a small cell, VASP's HSE06 repeated 172 sums of the two relaxation energies to 0.3% of their mean in the wider gaps, and to 0.5% in the narrower. In one more it ended in another electronic state, and was 55% higher. A barrier that rests on an extended curve is rough. Searching 61 defects again, with three times the random moves, found a lower state at 7 of their 183 stable charges (4%).", "definitions": "Q is the mass-weighted distance along the straight line from the higher charge's minimum (x = 0) to the lower's (x = 1). A charge's relaxation energy is its energy at the other's structure above its own minimum. Its phonon energy is from the cell's curvature along Q about that minimum, and its Huang–Rhys factor counts the phonons in its relaxation. A barrier on the curves is the least classical energy at which the two states meet, with the carrier at its band's edge. Tunnelling or a crossing off the line can make a real activation energy far lower, and a repulsive centre's field adds to it. Marcus's is (released − λ)²/4λ, for the mean relaxation energy λ, where the two are within twofold. A capture is inverted if it releases more than the final charge's relaxation energy. Light's energies are vertical ones, between the level and that band's edge. They're given where they lie in the gap and both charges keep the carrier on the defect, and don't show that it glows. A width is at half height, for a Gaussian. It takes one vibration along the line for all those in the cell, and so is narrower than they would give wherever soft and stiff ones both take part. A cross-section is for direct capture by many phonons alone, into one final structure, and is the coefficient over √(3kT/m), with the density-of-states mass. It leaves out capture through excited or hydrogen-like states, other vibrations, Auger capture and light, so a real one can be far larger. The carrier is taken to be in its band, though many oxides trap holes by themselves. A host's atom between the sites, with an empty site beside it, has sometimes just swung aside by about 1 Å, with its bonds whole. A small v is a vacancy.", "notes_with_values_in_HSE06_unless_they_name_another_method": ["In this host HSE06 traps a hole with no defect, about 0.24 eV from its band's edge. So a defect binds one only by as much as its level is deeper than that.", "Some of these results are doubtful; see the notes after them."], "band_gap_eV": {"HSE06": 4.21, "DD-r²SCAN": 5.54, "HISS": 5.39, "r²SCAN": 3.02}, "level_above_valence_band_eV": {"HSE06": 0.61, "DD-r²SCAN": 1.38, "HISS": 1.2, "r²SCAN": -0.07}, "distance_between_the_minima_u½Å": {"HSE06": 2.54, "DD-r²SCAN": 2.76, "HISS": 2.85, "r²SCAN": 1.95}, "longest_move_of_an_atom_Å": {"HSE06": 0.24, "DD-r²SCAN": 0.25, "HISS": 0.26, "r²SCAN": 0.2}, "part_of_each_relaxation_energy_from_ions_beyond_the_cell_eV": 0.3, "states": [{"charge": 1, "net_spin_μB": 1, "structure_in_HSE06": "One Be lies on a 4-fold site of Ga, with 4 O at 1.61 to 1.75 Å. One Ti lies on a 6-fold site of Ga, with 6 O at 1.82 to 2.25 Å. Those two atoms are 3.15 Å apart.", "relaxation_is_a_rough_one_from_an_extended_curve_in": "HSE06 and r²SCAN", "relaxation_energy_eV": {"HSE06": 1.09, "DD-r²SCAN": 1.37, "HISS": 1.48, "r²SCAN": 0.77}, "phonon_energy_meV": {"HSE06": 35, "DD-r²SCAN": 36, "HISS": 36, "r²SCAN": 26}, "Huang_Rhys_factor": {"HSE06": 27.0, "DD-r²SCAN": 33.0, "HISS": 37.0, "r²SCAN": 22.0}}, {"charge": 0, "net_spin_μB": 0, "structure_in_HSE06": "One Be lies on a 4-fold site of Ga, with 4 O at 1.61 to 1.91 Å. One Ti lies on a 6-fold site of Ga, with 6 O at 1.78 to 2.26 Å. Those two atoms are 3.28 Å apart.", "relaxation_energy_eV": {"HSE06": 1.45, "DD-r²SCAN": 1.59, "HISS": 1.66, "r²SCAN": 1.02}, "phonon_energy_meV": {"HSE06": 40, "DD-r²SCAN": 40, "HISS": 40, "r²SCAN": 40}, "Huang_Rhys_factor": {"HSE06": 32.0, "DD-r²SCAN": 36.0, "HISS": 38.0, "r²SCAN": 22.0}}], "electron_capture": {"reaction": "Be_Ga–Ti_Ga(+1) + e⁻ → Be_Ga–Ti_Ga(0)", "centre": "attractive", "energy_released_eV": {"HSE06": 3.6, "DD-r²SCAN": 4.16, "HISS": 4.2, "r²SCAN": 3.09}, "Marcus's_barrier_eV": {"HSE06": 1.07, "DD-r²SCAN": 1.21, "HISS": 1.09, "r²SCAN": 1.35}, "emitted_light_eV": {"HSE06": 2.15, "DD-r²SCAN": 2.57, "HISS": 2.53, "r²SCAN": 2.07}, "its_width_at_0_K_eV": {"HSE06": 0.62, "DD-r²SCAN": 0.63, "HISS": 0.63, "r²SCAN": 0.61}, "absorbed_light_that_frees_the_carrier_eV": {"DD-r²SCAN": 5.52}, "doubts_on_the_cross_section": "An attractive centre often captures much faster through its hydrogen-like states.", "direct_multiphonon_cross_section_at_300_K_cm²": {"HSE06": 2.7e-23, "DD-r²SCAN": "under 1e-24", "HISS": "under 1e-24", "r²SCAN": 1.2e-22}, "in_HSE06": {"coupling_eV_per_u½Å": 0.011, "coupling_taken_at": "Be_Ga–Ti_Ga(+1)", "Sommerfeld_factor_at_300_K": 7.7, "coefficient_at_300_K_cm³_per_s": 6e-16, "cross_section_cm²": {"150 K": 1e-24, "450 K": 5.9e-22}, "its_activation_energy_near_300_K_eV": 0.18}}, "hole_capture": {"reaction": "Be_Ga–Ti_Ga(0) + h⁺ → Be_Ga–Ti_Ga(+1)", "centre": "neutral", "energy_released_eV": {"HSE06": 0.61, "DD-r²SCAN": 1.38, "HISS": 1.2, "r²SCAN": -0.07}, "barrier_rests_on_an_extended_curve_in": "HSE06, DD-r²SCAN and r²SCAN", "barrier_on_the_curves_eV": {"HSE06": 0.07, "DD-r²SCAN": 0.0, "HISS": 0.02}, "Marcus's_barrier_eV": {"HSE06": 0.09, "DD-r²SCAN": 0.0, "HISS": 0.02, "r²SCAN": 0.26}, "absorbed_light_that_frees_the_carrier_eV": {"HSE06": 2.05, "DD-r²SCAN": 2.98, "HISS": 2.86, "r²SCAN": 0.95}, "direct_multiphonon_cross_section_at_300_K_cm²": {"HSE06": 9.9e-16, "DD-r²SCAN": 1.1e-14, "HISS": 6.5e-15, "r²SCAN": 6.2e-19}, "its_range_among_the_hybrids_in_decades": 1.0, "in_HSE06": {"coupling_eV_per_u½Å": 0.02, "coupling_taken_at": "Be_Ga–Ti_Ga(+1)", "Sommerfeld_factor_at_300_K": 1.0, "coefficient_at_300_K_cm³_per_s": 6e-09, "cross_section_cm²": {"150 K": 8.1e-16, "450 K": 1.2e-15}, "its_activation_energy_near_300_K_eV": 0.01}}, "agreement_between_methods": {"the_level_lies": {"in the gap's lower half": "HSE06, DD-r²SCAN and HISS", "outside the gap": "r²SCAN"}, "the_lower_barrier_on_the_curves_is": {"the hole's": "HSE06, DD-r²SCAN, HISS and r²SCAN"}, "the_electron's_capture_is": {"inverted": "HSE06, DD-r²SCAN, HISS and r²SCAN"}, "the_hole's_capture_is": {"not inverted": "HSE06, HISS and r²SCAN", "inverted": "DD-r²SCAN"}, "range_of_λ_among_the_hybrids_as_percent_of_its_mean": 21}, "atoms_in_HSE06": {"orbital_that_takes_the_carrier": "By Löwdin's projections at x = 0.5 and one k-point, which can make like atoms differ, it has 65% on O4 (mostly p) and 15% on O10 (mostly p), and 3% on the half of the atoms that is furthest from the defect.", "bonds_and_near_distances_that_change_most_Å_from_+1_to_0": ["O4–Ga3 2.148 → 1.933", "O3–Be1 1.749 → 1.907", "O4–Be1 1.754 → 1.610", "Ga3–O11 1.953 → 2.059", "Ga2–O4 1.930 → 1.827", "Ga1–O3 2.082 → 2.031"], "columns": "atom | place at x = 0, in Å from the defect's middle | move to x = 1, in Å | moments at x = 0 and 1, in μB | Bader charges likewise", "nearest_atoms": ["Be1 | 0.04 -0.67 1.43 | 0.12 -0.11 0.07 | 0.01 0.00 | 1.76 1.76", "Ti1 | -0.04 0.67 -1.43 | 0.00 -0.01 -0.02 | 0.00 0.00 | 2.43 2.41", "O1 | 1.00 0.61 1.62 | 0.02 -0.02 -0.01 | 0.00 0.00 | -1.45 -1.45", "O2 | -1.19 -0.76 2.54 | 0.03 -0.02 0.02 | 0.01 0.00 | -1.46 -1.45", "O3 | -0.28 -0.73 -0.29 | -0.02 0.00 -0.07 | 0.01 0.00 | -1.31 -1.26", "O4 | 0.95 -2.15 1.67 | 0.07 0.01 -0.07 | 0.75 0.00 | -0.89 -1.45", "O5 | -0.32 2.21 -0.43 | 0.00 0.00 -0.01 | 0.00 0.00 | -1.27 -1.28", "O6 | 1.88 0.73 -1.28 | 0.00 0.00 -0.01 | 0.00 0.00 | -1.31 -1.31", "O7 | -1.89 0.71 -2.23 | -0.01 0.01 -0.02 | 0.00 0.00 | -1.34 -1.34", "O8 | 0.15 -0.77 -2.96 | 0.00 0.01 -0.03 | 0.00 0.00 | -1.35 -1.35", "O9 | 0.14 2.26 -3.00 | -0.01 0.01 -0.01 | 0.00 0.00 | -1.35 -1.36", "Ga1 | -0.03 -2.31 -1.62 | 0.01 0.00 0.02 | 0.00 0.00 | 2.05 2.04", "Ga2 | 0.02 -3.80 1.31 | 0.08 0.10 0.02 | 0.01 0.00 | 1.98 1.98", "O10 | 0.55 -2.30 4.13 | -0.04 -0.01 0.23 | 0.14 0.00 | -1.26 -1.34", "Ga3 | 3.08 -2.28 1.97 | -0.16 0.01 -0.04 | 0.00 0.00 | 2.04 2.04", "O11 | 4.92 -2.30 2.62 | -0.06 0.00 0.00 | 0.00 0.00 | -1.35 -1.34"]}, "curves_in_HSE06": {"columns": "x | Q in u½Å | the cell's energy in eV above its own minimum, of Be_Ga–Ti_Ga(+1) | of Be_Ga–Ti_Ga(0). Brackets mark a point that the curve leaves out, as one charge's electrons are changing their state there or before it, and a dash one that wasn't obtained.", "points": ["-1.60 | -4.07 | 2.611 | (7.043)", "-1.19 | -3.02 | 1.409 | 5.180", "-0.79 | -2.01 | 0.608 | 3.536", "-0.40 | -1.01 | 0.149 | 2.190", "0.00 | 0.00 | 0.000 | 1.150", "0.25 | 0.64 | 0.057 | 0.657", "0.50 | 1.27 | 0.219 | 0.298", "0.75 | 1.91 | 0.461 | 0.076", "1.00 | 2.54 | (0.669) | 0.000", "1.34 | 3.41 | (0.852) | 0.150", "1.68 | 4.26 | – | 0.617", "2.00 | 5.10 | – | 1.421", "2.33 | 5.93 | – | 2.627"]}, "host_crystal": {"primitive_cell_Å": ["0.0000 3.0398 0.0000", "-1.3888 0.0000 5.6410", "6.1283 -1.5199 0.0022"], "supercell_matrix": [[-2, -2, -1], [-4, 1, 0], [1, -1, -2]], "nearest_image_Å": 12.6, "means_over_directions_in_r²SCAN": {"optical_permittivity": 3.78, "static_permittivity": 11.0, "mean_longitudinal_optical_phonon_meV": 80}, "masses_of_one_band_and_valley_in_HSE06": {"electron": {"density_of_states": 0.27, "harmonic_mean": 0.27}, "hole": {"density_of_states": 3.7, "harmonic_mean": 3.6}}}, "notes_on_the_results": {"notes_with_values_in_HSE06_unless_they_name_another_method": ["This Be_Ga–Ti_Ga(+1) lies 0.06 eV above the lowest that was found at that charge, and so is metastable. The level between the two charges' lowest states is at 0.67 eV from the valence band's edge.", "In DD-r²SCAN the carrier changes its orbital on the defect between the minima. The curves keep to one orbital, so barriers beyond that change are less sure.", "In r²SCAN the level lies outside the gap, so one of the two charges would give up its carrier to a band."]}, "run_times": ["HSE06 relaxation and search for lower electronic states in our DFT code, 4 runs (170 atoms): 24 to 56 s each on one H100.", "HSE06 in our DFT code: both charges' relaxations, the points of both curves, and the searches for lower electronic states (170 atoms): 187 s on one H100.", "HSE06 relaxation of the perfect supercell, and band edges in the primitive cell, in our DFT code (170 atoms): 19 s on one H200.", "HSE06 electron–phonon couplings with the band edges in our DFT code (170 atoms): 122 s on one H100.", "DD-r²SCAN in our DFT code: both charges' relaxations, the points of both curves, and the searches for lower electronic states (170 atoms): 267 s on one H100.", "DD-r²SCAN relaxation of the perfect supercell, and band edges in the primitive cell, in our DFT code (170 atoms): 17 s on one H200.", "HISS in our DFT code: both charges' relaxations, the points of both curves, and the searches for lower electronic states (170 atoms): 294 s on one H100.", "HISS relaxation of the perfect supercell, and band edges in the primitive cell, in our DFT code (170 atoms): 51 s on one H200.", "r²SCAN in our DFT code: both charges' relaxations, the points of both curves, and the searches for lower electronic states (170 atoms): 1,042 s on 32 vCPUs (Intel Xeon 6975P-C).", "r²SCAN relaxation of the perfect supercell, and band edges in the primitive cell, in our DFT code (170 atoms): 20 s on 32 vCPUs (AMD EPYC)."]}